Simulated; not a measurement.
{"formula": "NaFe(PO4)F", "space_group": "Pbcn", "property": "effective masses", "method": {"name": "r²SCAN+U without spin–orbit coupling or phonons, as the bare bands' conductivity masses, averaged over each edge's carriers at 300 K", "program": "The DFT code and BoltzTraP2 26.3.1"}, "notes": ["A carrier's mass is the harmonic mean over directions.", "The distance to the next band is the least at one k-point, among the states within 0.1 eV of the edge.", "The masses are averaged over magnetic domains.", "The moments are held in their order, which a real crystal may have lost at 300 K. Another order, even of nearly the same energy, can halve or double a heavy mass.", "Values are capped at 50 mₑ. A heavier mass is only rough, and the interpolation's noise can make it far too light.", "These masses can depend strongly on the U, and with the same U two codes differed by a quarter in one of our tests. Real carriers in such a crystal may hop as small polarons, which are left out.", "The remaining notes are on the crystal's structure and ground state.", "A real form can lie above another if it is made at high pressure or temperature. DFT can also misrank two forms, as r²SCAN puts rutile above anatase, and hcp Co above bcc.", "In our tests on oxides, the gap in r²SCAN with a U missed measured ones by 0.5 eV on average, and was about as often too wide as too narrow.", "r²SCAN+U can choose the wrong magnetic order, or give one to a crystal that really has none."], "caution": "Some of these results are doubtful; see the notes after them.", "values": {"electron_mass_mₑ": "over 50", "electron_masses_by_direction_mₑ": {"along c": 34, "along a": "over 50", "along b": "over 50"}, "electron_density_of_states_mass_mₑ": 28, "effective_density_of_conduction_states_at_300_K_per_cm3": 3.8e+21, "distance_to_the_next_conduction_band_of_its_spin_eV": 0.0, "hole_mass_mₑ": 33, "hole_masses_by_direction_mₑ": {"along c": 19, "along a": 38, "along b": "over 50"}, "hole_density_of_states_mass_mₑ": 17, "effective_density_of_valence_states_at_300_K_per_cm3": 1.8e+21, "distance_to_the_next_valence_band_of_its_spin_eV": 0.0}, "structure": {"cell": {"a": 5.091, "b": 14.116, "c": 11.387}, "sites": [["Na", "8d", 0.2407, 0.2524, 0.1591], ["Fe", "8d", 0.2155, 0.0218, 0.6672], ["P", "8d", 0.1995, 0.3882, 0.9049], ["O", "8d", 0.0959, 0.411, 0.6173], ["O", "8d", 0.1441, 0.0299, 0.345], ["O", "8d", 0.2304, 0.2073, 0.3567], ["O", "8d", 0.2546, 0.3926, 0.038], ["F", "4c", 0, 0.4126, 0.25], ["F", "4c", 0, 0.8763, 0.25]], "relaxed_in": "r²SCAN+U (U = 2.5 eV on Fe)", "starting_structure": "a measured one from the Crystallography Open Database"}, "ground_state": {"method": "r²SCAN+U", "program": "dft", "energy_above_hull_meV_per_atom": 48, "magnetic_order": "antiferromagnetic"}, "notes_on_the_results": {"notes": ["Electrons: 34.0 mₑ along c, 1600 along a and 4100 along b, with a harmonic mean of 99. Their density-of-states mass, with all bands and valleys, is 28.4 mₑ. Two bands of one spin meet at the edge, to within 5 meV.", "Holes: 18.6 mₑ along c, 38.5 along a and 90 along b, with a harmonic mean of 33.0. Their density-of-states mass, with all bands and valleys, is 17.4 mₑ. At the edge's own wavevector, the next band of its spin lies 0.02 eV lower. Among the states within 0.1 eV of the edge, that vertical distance falls to zero.", "The magnetic cell is twice as large as the crystal's primitive cell. That folds the bands, so the next band can be the same one, brought from another wavevector.", "The remaining notes are on the crystal's structure and ground state.", "The crystal lies 48 meV per atom above another structure of this formula, one from our own calculations in space group C2/c."], "on_the_method": {"known_error": "We have no test on magnets or on bands as narrow as its electrons' and holes', whose masses depend strongly on the functional and the U, and whose real carriers often hop as small polarons."}}, "run_times": {"this_property": ["r²SCAN+U single point with band energies, 12 runs (128 atoms, 24 k-points, spin-polarised): from 59 s (bands at 5 k-points) to 23 min (bands at 103 k-points) on 16 vCPUs, summing to 2.0 h.", "BoltzTraP2, band interpolation and Boltzmann transport (128 atoms, 102 bands, 92 irreducible k-points): 8 s on 4 vCPUs (AMD EPYC).", "Together these used 33 vCPU-hours."]}}